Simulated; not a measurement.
{"formula": "Nb3SBr7", "space_group": "P3m1", "property": "self-trapping of a carrier as a small polaron", "of": {"carrier": "electron"}, "method": {"name": "r²SCAN+rVV10 supercell at one k-point, searched from several distortions in PBEsol, with the carrier's self-interaction avoided by taking its energy from an orbital of the distorted, neutral cell and its forces from a run with a twentieth of it, and corrected for the cell's size", "program": "VASP 6.6.1, with our DFT code for the permittivities, and pydefect 0.10.1 for the correction", "known_error": "In 34 cases in oxides and halides, of which only three were free holes, it agreed with measurement on whether a carrier traps itself."}, "caution": "Some of these results are doubtful; see the notes after them.", "structure": {"cell": {"a": 7.114, "c": 6.32}, "sites": [["Nb", "3d", 0.1347, 0.8653, 0], ["S", "1a", 0, 0, 0.2729], ["Br", "1b", "1/3", "2/3", 0.7775], ["Br", "3d", 0.5017, 0.4983, 0.2283], ["Br", "3d", 0.8308, 0.1692, 0.7324]], "relaxed_in": "r²SCAN+rVV10", "starting_structure": "a calculated one from the Materials Project"}, "values": {"trapping_energy_eV": null}, "ground_state": {"method": "r²SCAN+rVV10", "program": "our DFT code", "energy_above_hull_meV_per_atom": 0, "magnetic_order": "none"}, "notes_on_the_results": {"notes": ["The supercell has 55 atoms, and its images lie 9.5 Å apart. In that cell, at one mean-value k-point, away from Γ, VASP relaxed two starting distortions with PBEsol, in which none bound the electron, and then the likeliest of them with r²SCAN+rVV10. In r²SCAN+rVV10, at that k-point, the undistorted cell's lowest empty orbital is 85% on Nb and 14% on Br, counting only what lies within spheres about the atoms, which would miss much of it if it is s-like. The electron's level is the energy of the lowest empty orbital of the distorted, neutral cell.", "The numbers below aren't settled, and the electron may not be trapped at all, since it is spread over many atoms, and bound only by the correction for the cell's size.", "A localised electron gains only 0.04 eV over a free one at the conduction-band bottom, which is too little to tell whether it traps itself. Its level lies 0.26 eV below that edge, and the distortion costs 0.22 eV of that. In this small cell the electron is on the verge of spreading out, so these numbers are for the lowest-energy structure in which it stayed localised. The true polaron may be a little wider, with a slightly different energy, and its level's depth is less certain than usual.", "23% of its orbital is on one Nb, with 45% in all on two more Nb nearby. The first Nb's bond to S, of 2.40 Å, hardly changes, its 5 bonds to Br, of 2.56 to 2.83 Å, lengthen by 0.04 Å, and its 2 bonds to Nb, of 2.88 Å, shorten by 0.09 Å.", "These energies already include pydefect's correction for the cell's small size, mostly for the ions' polarisation beyond it. It lowers the electron's energy by 0.06 eV and deepens its level by 0.11 eV, but those parts depend on the supercell, and only the totals belong to the crystal. The correction uses a high-frequency permittivity of 4.9 to 7.0 by axis, and a static permittivity of 5.2 to 9.4 by axis.", "Hopping barrier: not settled, since hops are searched for in PBEsol, which doesn't hold the electron in this state.", "The remaining notes are on the crystal's structure and ground state.", "At its size, the gap in r²SCAN+rVV10 is typically 20 to 40% too narrow, by our tests, and can be under half the real one."]}, "run_times": {"this_property": ["Our DFT code, r²SCAN single point, 2 runs (11 atoms): 9 s (48 k-points) and 15 s (162 k-points) on 4 vCPUs (AMD EPYC).", "Our DFT code, r²SCAN single point with band energies (11 atoms, 5×5×5 k-mesh, bands at 75 k-points): 10 s on 16 vCPUs (AMD EPYC).", "Our DFT code, r²SCAN single point with band energies (11 atoms, 5×5×5 k-mesh, bands at 29 k-points): 16 s on 4 vCPUs (AMD EPYC).", "Our DFT code, r²SCAN DFPT Γ-point phonons, permittivity and Born charges with their ground state (11 atoms, 5×5×5 k-mesh, further k-points of its own for the field's response): 40 s on 16 vCPUs (AMD EPYC).", "pydefect, finite-size charge corrections, 2 runs: 3 to 5 s each on 4 vCPUs (AMD EPYC)."]}}